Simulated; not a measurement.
{"formula": "TiIBr", "space_group": "Pmn2_1", "property": "effective masses", "method": {"name": "r²SCAN+U+rVV10 without spin–orbit coupling or phonons, as the bare bands' conductivity masses, averaged over each edge's carriers at 300 K", "program": "The DFT code and BoltzTraP2 26.3.1"}, "notes": ["The layers lie in the ab plane.", "A carrier's mass is the harmonic mean over directions.", "The distance to the next band is the least at one k-point, among the states within 0.1 eV of the edge.", "Spin–orbit coupling on its heavy atoms can change the masses markedly.", "The moments are held in their order, which a real crystal may have lost at 300 K. Another order, even of nearly the same energy, can halve or double a heavy mass.", "Values are capped at 50 mₑ. A heavier mass is only rough, and the interpolation's noise can make it far too light.", "These masses can depend strongly on the U, and with the same U two codes differed by a quarter in one of our tests. Real carriers in such a crystal may hop as small polarons, which are left out.", "Coordinates of k are in the reciprocal axes of the conventional cell.", "The remaining notes are on the crystal's structure and ground state.", "In our tests on five chlorides and bromides, the gap in r²SCAN with a U was up to 1.5 eV too narrow.", "r²SCAN+U+rVV10 can choose the wrong magnetic order, or give one to a crystal that really has none."], "caution": "Some of these results are doubtful; see the notes after them.", "structure": {"cell": {"a": 4.069, "b": 6.954, "c": 13.209}, "sites": [["Ti", "2a", 0, -0.0593, -0.0024], ["Ti", "2a", 0, 0.5467, 0.5], ["I", "2a", 0, 0.2835, 0.8689], ["I", "2a", 0, 0.8885, 0.6285], ["Br", "2a", 0, 0.2182, 0.3879], ["Br", "2a", 0, 0.6112, 0.1097]], "relaxed_in": "r²SCAN+U+rVV10 (U = 1.4 eV on Ti)", "starting_structure": "a calculated one from the Open Quantum Materials Database"}, "values": {"electron_mass_mₑ": 5.7, "electron_masses_by_direction_mₑ": {"along b": 3.3, "along a": 4.8, "along c": "over 50"}, "electron_mass_within_layers_mₑ": 3.9, "electron_density_of_states_mass_mₑ": 5.5, "effective_density_of_conduction_states_at_300_K_per_cm3": 3.3e+20, "conduction_bottom_at": "Γ", "distance_to_the_next_conduction_band_of_its_spin_eV": 0.01, "hole_mass_mₑ": 6.5, "hole_masses_by_direction_mₑ": {"along b": 4.3, "along a": 4.5, "along c": "over 50"}, "hole_mass_within_layers_mₑ": 4.4, "hole_density_of_states_mass_mₑ": 7.5, "effective_density_of_valence_states_at_300_K_per_cm3": 5.1e+20, "valence_top_at": "zone-boundary point k = (0.5, 0, 0.5)", "distance_to_the_next_valence_band_of_its_spin_eV": 0.01}, "ground_state": {"method": "r²SCAN+U+rVV10", "program": "dft", "energy_above_hull_meV_per_atom": 7, "magnetic_order": "antiferromagnetic"}, "notes_on_the_results": {"notes": ["Electrons, whose edge lies at Γ: 3.30 mₑ along b, 4.83 along a and 82 along c, with a harmonic mean of 5.74. Within the layers the mass runs from 3.30 mₑ along b to 4.83 along a, with a harmonic mean of 3.92. Their density-of-states mass, with all bands and valleys, is 5.55 mₑ. At the edge's own wavevector, the next band of its spin lies 0.03 eV higher. Among the states within 0.1 eV of the edge, that vertical distance falls to about 0.01 eV.", "Holes, whose edge lies at the zone-boundary point k = (0.5, 0, 0.5): 4.30 mₑ along b, 4.51 along a and 200 along c, with a harmonic mean of 6.53. Within the layers the mass runs from 4.30 mₑ along b to 4.51 along a, with a harmonic mean of 4.40. Their density-of-states mass, with all bands and valleys, is 7.47 mₑ. At the edge's own wavevector, the next band of its spin lies 0.05 eV lower. Among the states within 0.1 eV of the edge, that vertical distance falls to about 0.01 eV.", "The remaining notes are on the crystal's structure and ground state.", "The crystal's relaxation moved far from the starting structure."], "on_the_method": {"known_error": "We have no test on magnets or on bands as narrow as its electrons' and holes', whose masses depend strongly on the functional and the U, and whose real carriers often hop as small polarons."}}, "run_times": {"this_property": ["r²SCAN+U+rVV10 single point with band energies, 5 runs (12 atoms, 112 k-points, spin-polarised): from 65 s (bands at 76 k-points) to 2.5 min (bands at 320 k-points) on 16 vCPUs (Intel Xeon), summing to 8.9 min.", "BoltzTraP2, band interpolation and Boltzmann transport (12 atoms, 12 bands, 427 irreducible k-points): 8 s on 4 vCPUs (Intel Xeon).", "Together these used 2.4 vCPU-hours."]}}